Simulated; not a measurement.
{"material": "amorphous Ta₂Zr₂O₉ on Ge", "family": "amorphous insulators on silicon, germanium and other cubic channels", "design": {"channel": "Ge", "host": "Ta", "guest": "Zr", "share": 0.5, "nitrogen": 0}, "what": "one periodic stack of amorphous Ta₂Zr₂O₉ and Ge(001), with two interfaces", "formula": "Ta18Zr18Ge88O97", "method": "A stack is periodic, with two abrupt interfaces on Ge(001), and has no native oxide, interlayer, hydrogen or fixed charge. The insulator has just enough extra anions to take the electrons of the faces' cut bonds. The insulator was melted and quenched between the faces by the learned potential PET-MAD, with every mass set to 25 u, under restraints that keep the channel whole, its back bonds free of anions, the anions apart and the film unpolarised. Then r²SCAN relaxed it for up to about eight steps at one k-point, with the channel's inner planes held, and lined up the two sides by the potentials at their atoms. The insulator's edges are medians over 6 cells of the glass alone, which PET-MAD quenched and r²SCAN relaxed. They are from PBE0 with 1/ε∞ of exact exchange, in one snapshot of PET-MAD's zero-point and 300 K vibrations. The channel's edges are HSE06's at r²SCAN's lattice, with the valence edge raised as spin–orbit coupling raises r²SCAN's. The code is our DFT code, but for the channel's lattice and spin–orbit shift and the glass's ε∞, which are VASP's.", "check_against_measurements": {"summary": "This method failed its check, against internal photoemission from one group on 12 channels and photoemission from seven groups on silicon. Between channels, a change in the insulator's conduction edge over the channel's valence edge was 0.68 eV off (root mean square), where 0.5 was allowed and predicting no change gives 0.70. A change of insulator was 0.69 eV off for electrons, against 0.64, and 0.87 for holes, against 0.92. Without silica, both were about twice as far off as predicting no change. Against internal photoemission, the conduction edges of insulators other than silica lay 0.5 eV too low on silicon, on average, and 0.5 eV too high on germanium. Barriers for holes were 0.7 eV too high on average, and Al₂O₃'s and HfO₂'s on silicon 0.9 to 2.3 eV too high. Nine of the alloy channels weren't compared, SiGe among them. The channel's gap, which the barrier for electrons subtracts, is unchecked, as are the density, the permittivity and the bonds.", "properties": {}}, "caveats": ["The potential feels no long-range field, and it sets where the ions near the interface end up, and so the interface's dipole. Melting eight pairs again in r²SCAN moved their mean barriers by up to 0.7 eV, and the standard errors leave that out.", "A stack has a gap if r²SCAN gives it over 0.3 eV at its one k-point. The others are averaged in, and the mean is unsound if they are the majority.", "By our own rule, a cell is partly crystallised if its cations' strongest Bragg peak is over half a perfect crystal's. Glassy ones have 0.15 to 0.4 of it, and some lie between.", "The hybrid's gaps of these glasses can miss those of real films by about 2 eV either way. Silica's is 9.9 eV against a measured 8.9 (Afanas'ev and Stesmans, 2000)."], "this_stack": {"electron_barrier_ev": 2.133, "hole_barrier_ev": 2.802, "r2scan_gap_at_one_k_point_ev": 0.896}, "mean_of_all_stacks": {"electron_barrier_ev": 1.91, "hole_barrier_ev": 3.024, "percent_with_a_gap": 100.0}, "partly_crystallised": false, "strongest_bragg_peak_of_the_cations": 0.24, "mean_atom_of_the_channel_faces": {"bonds_to_insulator_anions": 2.0, "bonds_to_insulator_cations": 0.0, "bonds_along_the_face": 0.0, "share_with_under_four_bonds": 0.0}, "largest_force_left_ev_angstrom": 0.056, "quench_ps": 14.4, "structure_from_learned_potential": {"lattice_angstrom": [[11.361, 0.0, 0.0], [0.0, 11.361, 0.0], [0.0, 0.0, 31.367]], "sites_fractional": [["Ge", 0.0253, 0.0341, 0.4679], ["Ge", 0.2335, 0.2326, 0.4434], ["Ge", 0.0109, 0.5229, 0.4491], ["Ge", 0.2272, 0.7199, 0.4543], ["Ge", 0.5146, 0.0213, 0.4514], ["Ge", 0.714, 0.2456, 0.4534], ["Ge", 0.5045, 0.5037, 0.4499], ["Ge", 0.7273, 0.7129, 0.4515], ["Ge", 0.1171, 0.3765, 0.4057], ["Ge", 0.3721, 0.116, 0.4034], ["Ge", 0.1181, 0.8789, 0.4158], ["Ge", 0.3701, 0.6241, 0.4071], ["Ge", 0.6111, 0.3687, 0.4025], ["Ge", 0.8753, 0.1302, 0.4171], ["Ge", 0.6201, 0.8684, 0.4111], ["Ge", 0.8739, 0.6276, 0.4032], ["Ge", 0.9927, 0.2464, 0.364], ["Ge", 0.2431, 0.9894, 0.3634], ["Ge", 0.002, 0.7575, 0.3635], ["Ge", 0.2486, 0.4974, 0.3622], ["Ge", 0.4922, 0.2432, 0.3593], ["Ge", 0.7531, 0.9989, 0.3675], ["Ge", 0.4974, 0.749, 0.363], ["Ge", 0.747, 0.4957, 0.3616], ["Ge", 0.125, 0.125, 0.3169], ["Ge", 0.375, 0.375, 0.3169], ["Ge", 0.125, 0.625, 0.3169], ["Ge", 0.375, 0.875, 0.3169], ["Ge", 0.625, 0.125, 0.3169], ["Ge", 0.875, 0.375, 0.3169], ["Ge", 0.625, 0.625, 0.3169], ["Ge", 0.875, 0.875, 0.3169], ["Ge", 0.0, 0.0, 0.2716], ["Ge", 0.25, 0.25, 0.2716], ["Ge", 0.0, 0.5, 0.2716], ["Ge", 0.25, 0.75, 0.2716], ["Ge", 0.5, 0.0, 0.2716], ["Ge", 0.75, 0.25, 0.2716], ["Ge", 0.5, 0.5, 0.2716], ["Ge", 0.75, 0.75, 0.2716], ["Ge", 0.125, 0.375, 0.2264], ["Ge", 0.375, 0.125, 0.2264], ["Ge", 0.125, 0.875, 0.2264], ["Ge", 0.375, 0.625, 0.2264], ["Ge", 0.625, 0.375, 0.2264], ["Ge", 0.875, 0.125, 0.2264], ["Ge", 0.625, 0.875, 0.2264], ["Ge", 0.875, 0.625, 0.2264], ["Ge", 0.0, 0.25, 0.1811], ["Ge", 0.25, 0.0, 0.1811], ["Ge", 0.0, 0.75, 0.1811], ["Ge", 0.25, 0.5, 0.1811], ["Ge", 0.5, 0.25, 0.1811], ["Ge", 0.75, 0.0, 0.1811], ["Ge", 0.5, 0.75, 0.1811], ["Ge", 0.75, 0.5, 0.1811], ["Ge", 0.125, 0.125, 0.1358], ["Ge", 0.375, 0.375, 0.1358], ["Ge", 0.125, 0.625, 0.1358], ["Ge", 0.375, 0.875, 0.1358], ["Ge", 0.625, 0.125, 0.1358], ["Ge", 0.875, 0.375, 0.1358], ["Ge", 0.625, 0.625, 0.1358], ["Ge", 0.875, 0.875, 0.1358], ["Ge", 0.9997, 0.0055, 0.0899], ["Ge", 0.252, 0.2501, 0.0882], ["Ge", 0.0008, 0.5085, 0.0925], ["Ge", 0.2448, 0.7533, 0.088], ["Ge", 0.4975, 0.0006, 0.0903], ["Ge", 0.7434, 0.2556, 0.0923], ["Ge", 0.4972, 0.5012, 0.0873], ["Ge", 0.747, 0.7517, 0.0903], ["Ge", 0.1242, 0.3867, 0.0489], ["Ge", 0.3821, 0.1257, 0.0421], ["Ge", 0.1231, 0.8885, 0.0414], ["Ge", 0.371, 0.6292, 0.0422], ["Ge", 0.6232, 0.3698, 0.0425], ["Ge", 0.8742, 0.1397, 0.0492], ["Ge", 0.6155, 0.8695, 0.0454], ["Ge", 0.8858, 0.6412, 0.0466], ["Ge", 0.9736, 0.2933, 0.0065], ["Ge", 0.2696, 0.9914, 0.9957], ["Ge", 0.9613, 0.8057, 0.996], ["Ge", 0.2351, 0.5097, 0.9992], ["Ge", 0.5389, 0.2092, 0.9942], ["Ge", 0.7439, 0.0099, 0.0108], ["Ge", 0.4725, 0.7715, 0.9947], ["Ge", 0.7715, 0.4954, 0.0096], ["Zr", 0.4685, 0.5889, 0.7359], ["Zr", 0.2568, 0.2422, 0.6293], ["Ta", 0.8583, 0.1807, 0.8733], ["O", 0.6488, 0.1012, 0.9784], ["O", 0.0693, 0.3879, 0.7295], ["O", 0.4519, 0.9802, 0.5006], ["O", 0.2283, 0.9524, 0.5372], ["O", 0.6371, 0.036, 0.8019], ["O", 0.0422, 0.0414, 0.7045], ["O", 0.0632, 0.2347, 0.968], ["O", 0.2563, 0.2775, 0.8848], ["O", 0.5281, 0.7694, 0.5339], ["O", 0.8684, 0.2608, 0.7398], ["Ta", 0.2779, 0.1632, 0.8273], ["Ta", 0.6706, 0.7602, 0.5609], ["Ta", 0.6669, 0.6303, 0.9256], ["Zr", 0.7892, 0.038, 0.5874], ["O", 0.0802, 0.828, 0.5907], ["O", 0.1187, 0.6177, 0.4715], ["O", 0.312, 0.425, 0.9616], ["O", 0.9888, 0.2802, 0.8877], ["O", 0.9919, 0.7934, 0.9398], ["Zr", 0.766, 0.5057, 0.5174], ["O", 0.4281, 0.128, 0.8495], ["Zr", 0.4206, 0.7173, 0.8797], ["O", 0.2195, 0.0495, 0.9482], ["O", 0.7515, 0.0538, 0.6534], ["O", 0.4484, 0.2311, 0.6471], ["Zr", 0.9132, 0.4528, 0.8749], ["O", 0.3154, 0.6841, 0.7425], ["O", 0.5069, 0.8765, 0.7513], ["O", 0.4825, 0.7187, 0.6803], ["O", 0.2929, 0.2774, 0.566], ["O", 0.0014, 0.3975, 0.817], ["Ta", 0.4345, 0.395, 0.9192], ["Zr", 0.8862, 0.9725, 0.688], ["O", 0.1547, 0.821, 0.7711], ["O", 0.8816, 0.41, 0.6669], ["O", 0.7738, 0.7041, 0.5052], ["O", 0.3058, 0.7485, 0.5016], ["O", 0.7794, 0.5321, 0.8296], ["Zr", 0.2176, 0.4389, 0.8493], ["O", 0.2495, 0.7288, 0.8974], ["O", 0.2516, 0.1814, 0.6934], ["O", 0.1593, 0.0873, 0.8555], ["O", 0.4999, 0.9959, 0.6647], ["Zr", 0.1027, 0.6586, 0.9143], ["O", 0.2644, 0.316, 0.8043], ["O", 0.7379, 0.0542, 0.8879], ["O", 0.1847, 0.0862, 0.6084], ["O", 0.8716, 0.3951, 0.982], ["Ta", 0.6541, 0.266, 0.5666], ["O", 0.2844, 0.9362, 0.7075], ["O", 0.0319, 0.5609, 0.625], ["O", 0.0972, 0.6047, 0.7019], ["O", 0.5473, 0.4853, 0.9418], ["O", 0.7515, 0.9012, 0.5517], ["O", 0.8983, 0.8577, 0.8494], ["O", 0.3521, 0.5155, 0.8801], ["O", 0.6973, 0.34, 0.4993], ["O", 0.3325, 0.4215, 0.63], ["O", 0.372, 0.883, 0.9784], ["Zr", 0.8629, 0.6998, 0.8218], ["O", 0.9591, 0.065, 0.9067], ["O", 0.2967, 0.0413, 0.7809], ["O", 0.9562, 0.8232, 0.6751], ["O", 0.7322, 0.603, 0.5722], ["O", 0.5076, 0.8839, 0.8778], ["O", 0.5242, 0.215, 0.5278], ["Zr", 0.5679, 0.0308, 0.8628], ["Zr", 0.3807, 0.8485, 0.659], ["O", 0.7929, 0.5311, 0.9155], ["O", 0.2381, 0.7559, 0.6515], ["O", 0.8471, 0.9191, 0.9798], ["Zr", 0.1257, 0.1654, 0.9145], ["O", 0.1345, 0.6074, 0.9744], ["O", 0.7778, 0.3953, 0.5697], ["O", 0.459, 0.4791, 0.5023], ["O", 0.6377, 0.111, 0.4628], ["O", 0.1376, 0.1422, 0.4734], ["O", 0.3908, 0.8716, 0.5945], ["O", 0.6165, 0.1172, 0.5953], ["O", 0.8766, 0.17, 0.8149], ["O", 0.6396, 0.625, 0.7273], ["O", 0.9969, 0.01, 0.5231], ["O", 0.5075, 0.719, 0.9431], ["O", 0.5202, 0.3909, 0.5765], ["Ta", 0.4106, 0.3312, 0.531], ["O", 0.5266, 0.3663, 0.8669], ["O", 0.6926, 0.6167, 0.9868], ["Ta", 0.4852, 0.4029, 0.6451], ["O", 0.1106, 0.3304, 0.6425], ["O", 0.6465, 0.5738, 0.463], ["Ta", 0.5875, 0.1271, 0.6597], ["Ta", 0.6667, 0.9025, 0.7609], ["O", 0.7174, 0.8465, 0.7031], ["Zr", 0.0725, 0.7238, 0.6447], ["O", 0.1852, 0.5646, 0.8033], ["Ta", 0.0371, 0.4514, 0.6713], ["Ta", 0.1331, 0.6612, 0.7596], ["Zr", 0.73, 0.1841, 0.7674], ["Ta", 0.1919, 0.069, 0.7273], ["O", 0.113, 0.166, 0.7731], ["O", 0.6362, 0.7874, 0.6181], ["O", 0.97, 0.6717, 0.7743], ["O", 0.5119, 0.5251, 0.7938], ["Zr", 0.862, 0.9071, 0.906], ["O", 0.4572, 0.4425, 0.7031], ["O", 0.6564, 0.3128, 0.6325], ["O", 0.921, 0.481, 0.4924], ["O", 0.5966, 0.5385, 0.6437], ["O", 0.6611, 0.3276, 0.7942], ["O", 0.7989, 0.0126, 0.7449], ["O", 0.773, 0.3211, 0.875], ["Ta", 0.6206, 0.4557, 0.8299], ["Zr", 0.3336, 0.8539, 0.7719], ["O", 0.9628, 0.6352, 0.8693], ["O", 0.4813, 0.2429, 0.9436], ["Ta", 0.0919, 0.9831, 0.575], ["O", 0.715, 0.7858, 0.7957], ["O", 0.7911, 0.1764, 0.5509], ["Zr", 0.759, 0.4794, 0.6272], ["O", 0.9504, 0.0175, 0.6117], ["O", 0.7999, 0.6363, 0.6557], ["O", 0.7385, 0.7759, 0.9127], ["O", 0.6226, 0.1712, 0.716], ["O", 0.097, 0.4844, 0.8943], ["Ta", 0.0044, 0.2922, 0.7712], ["O", 0.5788, 0.6115, 0.8715], ["Ta", 0.6615, 0.7049, 0.6751], ["O", 0.3834, 0.7664, 0.8216], ["O", 0.329, 0.3037, 0.4783], ["Ta", 0.3724, 0.8706, 0.5356]]}, "structure_after_r2scan": {"lattice_angstrom": [[11.361, 0.0, 0.0], [0.0, 11.361, 0.0], [0.0, 0.0, 31.367]], "sites_fractional": [["Ge", 0.0278, 0.0397, 0.4684], ["Ge", 0.2353, 0.2336, 0.4438], ["Ge", 0.0152, 0.5251, 0.4474], ["Ge", 0.2284, 0.7211, 0.4526], ["Ge", 0.5187, 0.0239, 0.4504], ["Ge", 0.7152, 0.2454, 0.4508], ["Ge", 0.5058, 0.5086, 0.4489], ["Ge", 0.7302, 0.7145, 0.4486], ["Ge", 0.1208, 0.377, 0.4058], ["Ge", 0.3733, 0.118, 0.4037], ["Ge", 0.1193, 0.8825, 0.4169], ["Ge", 0.3713, 0.6267, 0.4062], ["Ge", 0.6098, 0.3706, 0.4024], ["Ge", 0.8792, 0.1332, 0.417], ["Ge", 0.6213, 0.8707, 0.4102], ["Ge", 0.8772, 0.6282, 0.4018], ["Ge", 0.996, 0.2481, 0.3632], ["Ge", 0.2443, 0.9909, 0.363], ["Ge", 0.0047, 0.76, 0.3627], ["Ge", 0.2503, 0.4982, 0.3614], ["Ge", 0.4927, 0.2441, 0.3587], ["Ge", 0.7555, 0.0007, 0.3667], ["Ge", 0.499, 0.7506, 0.3619], ["Ge", 0.7473, 0.4963, 0.361], ["Ge", 0.125, 0.125, 0.3169], ["Ge", 0.375, 0.375, 0.3169], ["Ge", 0.125, 0.625, 0.3169], ["Ge", 0.375, 0.875, 0.3169], ["Ge", 0.625, 0.125, 0.3169], ["Ge", 0.875, 0.375, 0.3169], ["Ge", 0.625, 0.625, 0.3169], ["Ge", 0.875, 0.875, 0.3169], ["Ge", 0.0, 0.0, 0.2716], ["Ge", 0.25, 0.25, 0.2716], ["Ge", 0.0, 0.5, 0.2716], ["Ge", 0.25, 0.75, 0.2716], ["Ge", 0.5, 0.0, 0.2716], ["Ge", 0.75, 0.25, 0.2716], ["Ge", 0.5, 0.5, 0.2716], ["Ge", 0.75, 0.75, 0.2716], ["Ge", 0.125, 0.375, 0.2264], ["Ge", 0.375, 0.125, 0.2264], ["Ge", 0.125, 0.875, 0.2264], ["Ge", 0.375, 0.625, 0.2264], ["Ge", 0.625, 0.375, 0.2264], ["Ge", 0.875, 0.125, 0.2264], ["Ge", 0.625, 0.875, 0.2264], ["Ge", 0.875, 0.625, 0.2264], ["Ge", 0.0, 0.25, 0.1811], ["Ge", 0.25, 0.0, 0.1811], ["Ge", 0.0, 0.75, 0.1811], ["Ge", 0.25, 0.5, 0.1811], ["Ge", 0.5, 0.25, 0.1811], ["Ge", 0.75, 0.0, 0.1811], ["Ge", 0.5, 0.75, 0.1811], ["Ge", 0.75, 0.5, 0.1811], ["Ge", 0.125, 0.125, 0.1358], ["Ge", 0.375, 0.375, 0.1358], ["Ge", 0.125, 0.625, 0.1358], ["Ge", 0.375, 0.875, 0.1358], ["Ge", 0.625, 0.125, 0.1358], ["Ge", 0.875, 0.375, 0.1358], ["Ge", 0.625, 0.625, 0.1358], ["Ge", 0.875, 0.875, 0.1358], ["Ge", 0.0027, 0.0019, 0.0905], ["Ge", 0.2542, 0.2474, 0.0891], ["Ge", 0.0046, 0.5057, 0.0923], ["Ge", 0.2469, 0.7496, 0.088], ["Ge", 0.4998, 0.9963, 0.0901], ["Ge", 0.7461, 0.2519, 0.0925], ["Ge", 0.4995, 0.4979, 0.0879], ["Ge", 0.75, 0.7476, 0.0905], ["Ge", 0.1265, 0.3804, 0.0486], ["Ge", 0.3817, 0.1205, 0.0423], ["Ge", 0.1236, 0.8826, 0.0414], ["Ge", 0.373, 0.6233, 0.042], ["Ge", 0.6243, 0.3648, 0.0429], ["Ge", 0.8771, 0.1341, 0.0496], ["Ge", 0.6174, 0.8626, 0.0448], ["Ge", 0.8878, 0.6354, 0.0464], ["Ge", 0.9773, 0.2842, 0.0067], ["Ge", 0.2713, 0.9838, 0.9965], ["Ge", 0.9623, 0.799, 0.9963], ["Ge", 0.2381, 0.5024, 0.9994], ["Ge", 0.5406, 0.2025, 0.9958], ["Ge", 0.7466, 0.0038, 0.0121], ["Ge", 0.4747, 0.7641, 0.9943], ["Ge", 0.7747, 0.4874, 0.011], ["Zr", 0.4881, 0.5766, 0.7343], ["Zr", 0.2729, 0.2359, 0.628], ["Ta", 0.8583, 0.1677, 0.8709], ["O", 0.6523, 0.0971, 0.9803], ["O", 0.0841, 0.3806, 0.7291], ["O", 0.457, 0.9822, 0.4998], ["O", 0.2339, 0.9505, 0.533], ["O", 0.6473, 0.0232, 0.7957], ["O", 0.0579, 0.0322, 0.7009], ["O", 0.064, 0.2215, 0.9679], ["O", 0.2532, 0.2607, 0.8838], ["O", 0.537, 0.7712, 0.5305], ["O", 0.8836, 0.2553, 0.7394], ["Ta", 0.278, 0.1459, 0.8259], ["Ta", 0.6792, 0.7585, 0.5578], ["Ta", 0.6703, 0.6174, 0.9253], ["Zr", 0.811, 0.0403, 0.5814], ["O", 0.0955, 0.8234, 0.5895], ["O", 0.1222, 0.6185, 0.471], ["O", 0.3154, 0.4186, 0.9616], ["O", 0.9855, 0.2676, 0.8888], ["O", 0.9934, 0.7808, 0.9403], ["Zr", 0.7711, 0.5078, 0.5137], ["O", 0.4286, 0.1091, 0.8481], ["Zr", 0.4263, 0.7022, 0.8778], ["O", 0.2187, 0.038, 0.9485], ["O", 0.7654, 0.0448, 0.6471], ["O", 0.4651, 0.2219, 0.6426], ["Zr", 0.9177, 0.4404, 0.8747], ["O", 0.3288, 0.6656, 0.7411], ["O", 0.5208, 0.8552, 0.7494], ["O", 0.4943, 0.7043, 0.678], ["O", 0.3008, 0.2809, 0.5655], ["O", 0.0189, 0.3796, 0.8178], ["Ta", 0.4384, 0.3855, 0.9193], ["Zr", 0.9039, 0.9651, 0.6813], ["O", 0.1675, 0.804, 0.7687], ["O", 0.8934, 0.4018, 0.6661], ["O", 0.7792, 0.7058, 0.5023], ["O", 0.3117, 0.7454, 0.4996], ["O", 0.7884, 0.5164, 0.8279], ["Zr", 0.2173, 0.4222, 0.8485], ["O", 0.2565, 0.7123, 0.8978], ["O", 0.2705, 0.1706, 0.692], ["O", 0.1594, 0.0711, 0.8546], ["O", 0.5149, 0.9848, 0.6614], ["Zr", 0.1069, 0.6463, 0.9141], ["O", 0.2681, 0.3004, 0.8039], ["O", 0.738, 0.0412, 0.8846], ["O", 0.1999, 0.0793, 0.6066], ["O", 0.8733, 0.3861, 0.9834], ["Ta", 0.6652, 0.2646, 0.5615], ["O", 0.2998, 0.9225, 0.7048], ["O", 0.0433, 0.548, 0.6226], ["O", 0.1081, 0.5934, 0.6992], ["O", 0.5503, 0.4752, 0.9425], ["O", 0.7653, 0.8972, 0.5516], ["O", 0.9049, 0.8392, 0.8501], ["O", 0.3544, 0.4977, 0.8789], ["O", 0.7002, 0.3414, 0.4968], ["O", 0.3477, 0.4134, 0.6322], ["O", 0.3739, 0.8757, 0.9796], ["Zr", 0.8733, 0.6837, 0.8194], ["O", 0.958, 0.0526, 0.9051], ["O", 0.3045, 0.0232, 0.7791], ["O", 0.9736, 0.8134, 0.6726], ["O", 0.742, 0.6024, 0.5693], ["O", 0.5187, 0.8672, 0.873], ["O", 0.5289, 0.2183, 0.5256], ["Zr", 0.5735, 0.0143, 0.8563], ["Zr", 0.3955, 0.8353, 0.6555], ["O", 0.7972, 0.5177, 0.9148], ["O", 0.2527, 0.7413, 0.65], ["O", 0.8496, 0.9118, 0.9805], ["Zr", 0.1242, 0.151, 0.9137], ["O", 0.1363, 0.599, 0.9747], ["O", 0.7885, 0.3953, 0.5655], ["O", 0.4624, 0.4852, 0.5018], ["O", 0.644, 0.1098, 0.4627], ["O", 0.1393, 0.147, 0.4756], ["O", 0.3946, 0.8657, 0.5916], ["O", 0.6336, 0.1129, 0.5896], ["O", 0.8841, 0.1558, 0.8132], ["O", 0.6567, 0.6184, 0.7242], ["O", 0.999, 0.0113, 0.5242], ["O", 0.5099, 0.7106, 0.9427], ["O", 0.5307, 0.3912, 0.5748], ["Ta", 0.4165, 0.3357, 0.5296], ["O", 0.5335, 0.3541, 0.8673], ["O", 0.6954, 0.6056, 0.9863], ["Ta", 0.5038, 0.394, 0.6425], ["O", 0.1239, 0.3183, 0.6424], ["O", 0.6488, 0.5769, 0.4614], ["Ta", 0.603, 0.1149, 0.654], ["Ta", 0.6815, 0.8894, 0.7551], ["O", 0.7301, 0.8371, 0.6973], ["Zr", 0.087, 0.7123, 0.6415], ["O", 0.1958, 0.5509, 0.8028], ["Ta", 0.0496, 0.4414, 0.6697], ["Ta", 0.1479, 0.6443, 0.7576], ["Zr", 0.7432, 0.1702, 0.7621], ["Ta", 0.2074, 0.0558, 0.724], ["O", 0.1259, 0.1509, 0.7709], ["O", 0.6373, 0.7772, 0.615], ["O", 0.9851, 0.6527, 0.7736], ["O", 0.532, 0.5089, 0.7919], ["Zr", 0.8641, 0.8929, 0.9054], ["O", 0.4865, 0.4299, 0.7014], ["O", 0.673, 0.3063, 0.6275], ["O", 0.9269, 0.4816, 0.491], ["O", 0.6165, 0.5296, 0.6412], ["O", 0.6659, 0.3039, 0.7932], ["O", 0.8114, 0.0044, 0.7386], ["O", 0.7736, 0.3103, 0.8708], ["Ta", 0.6333, 0.4322, 0.8291], ["Zr", 0.3456, 0.8377, 0.7691], ["O", 0.969, 0.6202, 0.8681], ["O", 0.4811, 0.2352, 0.9455], ["Ta", 0.1068, 0.9782, 0.5731], ["O", 0.7362, 0.7783, 0.7908], ["O", 0.8032, 0.1789, 0.5446], ["Zr", 0.7784, 0.4734, 0.6235], ["O", 0.965, 0.0114, 0.6117], ["O", 0.8161, 0.6318, 0.6512], ["O", 0.7412, 0.7641, 0.9138], ["O", 0.6399, 0.1644, 0.7095], ["O", 0.0998, 0.4709, 0.8955], ["Ta", 0.0214, 0.2813, 0.7699], ["O", 0.5839, 0.5981, 0.8714], ["Ta", 0.6742, 0.694, 0.6707], ["O", 0.3862, 0.751, 0.8201], ["O", 0.3325, 0.3067, 0.4779], ["Ta", 0.38, 0.8669, 0.5326]]}, "definitions": "The barrier for holes is the channel's valence edge less the insulator's, and that for electrons is the insulator's conduction edge less the channel's. By our own rule, the glass's valence edge passes over one filled level for every 20 anions, which in oxides usually puts it 0.2 to 0.7 eV under the highest, and with nitrogen can put it further. Its conduction edge passes over up to as many empty levels that are spread over fewer than ten atoms.", "run_times": ["r²SCAN and HSE06 on the channel's crystal in our DFT code (8 atoms): 44 s on 16 vCPUs (Intel Xeon).", "melt, quench and vibrations of the glass with PET-MAD, 6 runs (104 atoms): 978 to 2,252 s each on 4 vCPUs (AMD EPYC, Intel Xeon).", "r²SCAN relaxation of the glass in our DFT code, 6 runs (104 atoms): 138 to 628 s each on 16 vCPUs (AMD EPYC, Intel Xeon).", "levels of the glass in our DFT code, once with HSE06 and twice with dielectric-dependent PBE0, 6 runs (104 atoms): 210 to 450 s each on 16 vCPUs (AMD EPYC).", "melt and quench of the insulator on the channel with PET-MAD, 10 runs (221 atoms): 665 to 1,558 s each on 16 vCPUs (AMD EPYC, Intel Xeon).", "r²SCAN relaxation of the stack in our DFT code, 10 runs (221 atoms): 251 to 601 s each on 16 vCPUs (AMD EPYC, Intel Xeon)."]}